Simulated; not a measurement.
{"formula": "SrYbSi4N7", "space_group": "P6_3mc", "property": "electronic permittivity and Born charges", "method": {"name": "HSE06 perturbation theory, with the ions held, on the structure from r²SCAN, in its magnetic order and averaged over that order's domains", "program": "dft", "known_error": "In our tests of HSE06 on 15 magnetic insulators, beside four in which it gave no value or didn't finish, the electronic permittivity was typically 6% from the measured one, and no crystal's mean error was much over 10%, except in two compounds of Eu, whose values were 20 and 51% too high."}, "notes": ["The indices and the reflectance, at normal incidence, hold well below the gap and above the vibrations, and the polarisability is by Clausius and Mossotti's relation. A single permittivity is a mean over directions, and the single index and the reflectance follow from the mean electronic permittivity. The principal indices are listed lowest first, and the birefringence is their spread.", "Tensors have x along a and y in the plane of a and b, and a Born tensor is that of the atom at its site's listed position, with a row for each direction of the field. An element's sites are numbered in the structure's order.", "The structure's stability wasn't tested in HSE06.", "The values leave out spin–orbit coupling.", "The remaining notes are on the crystal's structure and ground state.", "r²SCAN binds trivalent Yb too weakly, by about 0.6 eV for each Yb atom beyond its usual error, and divalent YbCl₂ by 0.4, in our tests against measurement. It also puts Yb's filled 4f levels too high, which narrows the gap of a compound of divalent Yb or closes it.", "Beside the open 4f shell of trivalent Ce, Eu or Yb, the gap in r²SCAN usually opens at the 4f levels, and was 4 to 8 times too narrow in our tests on five oxides.", "r²SCAN can choose the wrong magnetic order, or give one to a crystal that really has none."], "caution": "Some of these results are doubtful; see the notes after them.", "values": {"electronic_permittivity": 4.58, "refractive_index": 2.14, "principal_refractive_indices": [2.139, 2.139, 2.142], "birefringence": 0.003, "reflectance_below_the_gap": 0.132, "electronic_polarisability_Å3_per_formula_unit": 19.6, "electronic_permittivity_tensor": [[4.57, 0, 0], [0, 4.57, 0], [0, 0, 4.59]], "born_charges_e": [{"site": "Sr", "mean": 2.58, "tensor": [[2.59, 0, 0], [0, 2.59, 0], [0, 0, 2.56]]}, {"site": "Yb", "mean": 3.85, "tensor": [[3.79, 0, 0], [0, 3.79, 0], [0, 0, 3.99]]}, {"site": "Si1", "mean": 3.27, "tensor": [[3.18, 0, 0], [0, 3.18, 0], [0, 0, 3.47]]}, {"site": "Si2", "mean": 3.18, "tensor": [[3.32, -0.11, 0.22], [-0.11, 3.19, -0.13], [0.25, -0.15, 3.04]]}, {"site": "N1", "mean": -2.64, "tensor": [[-2.52, 0, 0], [0, -2.52, 0], [0, 0, -2.89]]}, {"site": "N2", "mean": -2.78, "tensor": [[-2.9, 0.48, -0.15], [0.48, -2.34, 0.09], [-0.02, 0.01, -3.11]]}, {"site": "N3", "mean": -2.75, "tensor": [[-2.89, -0.15, -0.41], [-0.15, -3.07, 0.24], [-0.38, 0.22, -2.3]]}]}, "structure": {"cell": {"a": 5.981, "c": 9.756}, "sites": [["Sr", "2b", "1/3", "2/3", 0], ["Yb", "2b", "1/3", "2/3", 0.3707], ["Si", "2a", 0, 0, 0.4464], ["Si", "6c", 0.1737, 0.8263, 0.6804], ["N", "2a", 0, 0, 0.2556], ["N", "6c", 0.154, 0.846, 0.5065], ["N", "6c", 0.4893, 0.5107, 0.7337]], "relaxed_in": "r²SCAN", "starting_structure": "a calculated one from the Materials Project"}, "ground_state": {"method": "r²SCAN", "program": "dft", "energy_above_hull_meV_per_atom": 0, "magnetic_order": "ferromagnetic", "kind_of_order_is_decided_in_this_method": false}, "notes_on_the_results": {"notes": ["For one entry of the Born tensor of the site Si2, r²SCAN gives 2.55 e and HSE06 gives −0.11 e. So large a difference is rare in our runs, and either calculation's Born charges may be far off, as may any figure that rests on them.", "Where the gap without exact exchange is narrow or closed, as it is here, HSE06's electronic permittivity can be far off.", "The remaining notes are on the crystal's structure and ground state.", "The magnetic order is undecided, since the lowest states are too close to rank with confidence.", "The gap depends on the order: in r²SCAN and on the same k-points, another state, with opposed spins and no net moment, has a gap that is 0.11 eV wider."]}, "run_times": {"this_property": ["HSE06 single point (26 atoms, 32 k-points, spin-polarised): 13 min on 16 vCPUs (AMD EPYC).", "HSE06 DFPT permittivity and Born charges with their ground state (26 atoms, 32 k-points, spin-polarised): 34 min on 32 vCPUs (AMD EPYC).", "Together these used 21 vCPU-hours."]}}